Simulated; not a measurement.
{"formula": "BaInPbH", "space_group": "P3m1", "property": "effective masses", "method": {"name": "r²SCAN+rVV10 without spin–orbit coupling or phonons, as the bare bands' conductivity masses, averaged over each edge's carriers at 300 K", "program": "The DFT code and BoltzTraP2 26.3.1", "known_error": "In our tests on two lead chalcogenides, of whose gaps spin–orbit coupling takes much, masses without it were about four times the measured ones or more."}, "notes": ["A carrier's mass is the harmonic mean over directions.", "The distance to the next band is the least at one k-point, among the states within 0.1 eV of the edge.", "Spin–orbit coupling splits a degenerate valence top, and can make the holes' density-of-states mass lighter.", "The remaining notes are on the crystal's structure and ground state.", "Without spin–orbit coupling, the gap in r²SCAN+rVV10 of a compound of Pb, Bi or Po can be far wider than the real one, as it is in PbTe and Bi₂Te₃.", "With spin–orbit coupling a gap in r²SCAN+rVV10 is usually too narrow, so it needn't be nearer the real one than the gap without."], "caution": "Some of these results are doubtful; see the notes after them.", "structure": {"cell": {"a": 4.833, "c": 5.346}, "sites": [["Ba", "1a", 0, 0, 0], ["In", "1b", "1/3", "2/3", 0.4244], ["Pb", "1c", "2/3", "1/3", 0.5799], ["H", "1b", "1/3", "2/3", 0.0646]], "relaxed_in": "r²SCAN+rVV10", "starting_structure": "a calculated one from the Alexandria database"}, "values": {"electron_mass_mₑ": 0.036, "electron_masses_by_direction_mₑ": {"in the ab plane": 0.025, "along c": 0.37}, "electron_density_of_states_mass_mₑ": 0.049, "effective_density_of_conduction_states_at_300_K_per_cm3": 2.7e+17, "conduction_bottom_at": "A", "distance_to_the_next_conduction_band_eV": 1.12, "hole_mass_mₑ": 0.14, "hole_masses_by_direction_mₑ": {"in the ab plane": 0.1, "along c": 0.56}, "hole_density_of_states_mass_mₑ": 0.3, "effective_density_of_valence_states_at_300_K_per_cm3": 4e+18, "valence_top_at": "A", "distance_to_the_next_valence_band_eV": 0.0}, "ground_state": {"method": "r²SCAN+rVV10", "program": "dft", "energy_above_hull_meV_per_atom": 4, "magnetic_order": "none"}, "notes_on_the_results": {"notes": ["Spin–orbit coupling, which is left out, takes much of HSE06's gap, so the real masses may be far from these, and even several times lighter.", "Two bands meet at the valence top, to within 5 meV.", "With spin–orbit coupling HSE06 leaves little or no gap, so the real crystal may be a semimetal without these band edges."]}, "run_times": {"this_property": ["r²SCAN+rVV10 single point with band energies, 6 runs (4 atoms, 288 k-points): from 10 s (bands at 62 k-points) to 15 s (bands at 320 k-points) on 4 vCPUs (AMD EPYC), summing to 77 s.", "BoltzTraP2, band interpolation and Boltzmann transport (4 atoms, 3 bands, 410 irreducible k-points): 19 s on 4 vCPUs (Intel Xeon).", "Together these used 6.4 vCPU-minutes."]}}